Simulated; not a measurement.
{"fragment": "Ni(CH3NC(CH3)NCH2)(Me-amd)", "formula": "NiC8H17N4", "abbreviations": {"Me-amd": "N,N'-dimethylacetamidinate, C4H9N2"}, "face": "NiAl(100)", "about": "Part of a network of reactions for the thermal atomic layer deposition of NiAl on itself. The slab was cut from the crystal at rev-vdW-DF2's lattice (a = 2.881 Å), and is 8.6 Å thick, with its lowest 57% of atoms held and Al outermost. In rev-vdW-DF2 its surface energy is 26% above that of the lowest face that was tried, (110), at chemical potentials midway between those of the film's equilibria with its two neighbouring solids. In rev-vdW-DF2's tests of this slab with Cl, CO and an adatom, a finer k-mesh than the energies' moved an energy of adsorption by up to 0.02 eV (1.4%), a wider cell (where the site was the same) by 0.007 eV (0.4%), and more held layers by 0.03 eV (1.9%), where the percentages are of those energies' mean size.", "method": "Plane-wave PAW DFT. rev-vdW-DF2 made the structures and vibrations, from starts that learned potentials proposed, and r²SCAN+rVV10, optB88-vdW and RPBE are single points on those structures. optB88-vdW is close kin to rev-vdW-DF2, so their agreement shows little, and RPBE has no dispersion, so it binds large fragments too weakly. A star marks what is adsorbed. Each fragment is alone in its cell on a clean face, where a film that grows is crowded and rough. Energies are electronic, with no zero-point energy unless they say so. The slab is Al72Ni54, with its lowest 72 atoms held, in a cell of 1.49 nm² by 27.5 Å, with a dipole correction. Its k-mesh is 2×2 shifted for structures and 3×3 shifted for energies, which are extrapolated from a Gaussian smearing of 0.2 eV. Each energy had a search for lower electronic states. rev-vdW-DF2's also tested for a magnet, and the other methods have spin only where it found one. Free molecules and solids were relaxed in rev-vdW-DF2 too, in cells and meshes of their own, and each method has one cutoff for them and the slab. Atoms count as bonded within 1.22 times the sum of their covalent radii plus 0.1 Å, and hollows of different stacking aren't told apart. Wavenumbers are with the slab held still, so by the reduced mass the stretch of a bond to one of its atoms is too low, by up to about half where that atom is much the lighter.", "search": "The learned potential PET-MAD relaxed 112 starts, which were made by docking it at random sites. It then tried 96 changes to the lowest. Another learned potential relaxed 144 more starts. DFT relaxed 4 of the proposed structures.", "known_errors": ["Against 9 binding energies of H, O and small molecules on Ru, Rh and Ir, derived from measurements, the mean absolute error was 0.33 eV (29% of the mean size) in rev-vdW-DF2, 0.49 (43%) in r²SCAN+rVV10, 0.33 (29%) in optB88-vdW and 0.29 (25%) in RPBE. In rev-vdW-DF2, all of them were too strong. RPBE's error is mostly that of NH₃ and two alkanes, which it binds too weakly or not at all. In rev-vdW-DF2, 7 differences between them of over 0.2 eV (0.61 on average) were 25% off, and 100% had the right sign. So rev-vdW-DF2 missed our pass mark (0.2 eV and 25%, with differences under 50% off and 85% right in sign). Trends between faces are barely tested. No measured case had a halogen, a precursor or a large ligand, or was on Mo or a compound.", "In all 26 whole reactions that were checked against tabulated enthalpies (of metal halides, carbonyls and RuO₄), all four methods put the way from the gaseous precursor to the film too far uphill, by a mean 1.6 to 1.9 eV a molecule (47% to 57% of the mean size). Their spread doesn't show this error, and how it's shared among the steps is unknown.", "A random 75 early fragments were searched again, about three times as hard and from another seed. In rev-vdW-DF2 that found a state over 0.1 eV lower (3% of a mean formation energy) in 6 of them, by at most 0.8 eV. The larger ones among them had had about 50 to 65 starts on PET-MAD, where later ones have 112."], "first_starts_that_became_something_else_on_PET-MAD": {"Ni(CH3NC(CH3)NCH2)* + Me-amd*": 2}, "formation_energy_eV": {"reaction": "Ni(solid) + 8 CH4(g) + 4 NH3(g) → Ni(CH3NC(CH3)NCH2)(Me-amd)* + 13.5 H2(g)", "rev-vdW-DF2": 4.05, "r²SCAN+rVV10": 5.03, "optB88-vdW": 3.62, "RPBE": 8.2, "range": "4.58 eV, 88% of their mean size (1.41 eV without RPBE)", "signs": "agree"}, "in_rev-vdW-DF2": {"bonded": "Ni to 4 Al and 1 Ni; C to 1 Al (×2); N to 1 Al (×2); N to 2 Al", "bonds_to_the_slab_Å": {"Ni1–Al(s)": [2.34, 2.38, 2.46, 2.47], "Ni1–Ni(s)": [2.65], "C2–Al(s)": [2.04], "N5–Al(s)": [1.92], "N20–Al(s)": [1.92], "C21–Al(s)": [2.14], "N26–Al(s)": [1.94, 2.09]}, "own_bonds_Å": {"C2–N5": 1.47, "N5–C6": 1.36, "C6–C7": 1.5, "Ni1–N11": 1.93, "C6–N11": 1.32, "N11–C12": 1.46, "Ni1–N20": 2.19, "C16–N20": 1.47, "N20–C21": 1.51, "C21–C22": 1.53, "C21–N26": 1.52, "N26–C27": 1.48}, "bader_charge_e": -4.46, "bader_charges_e": {"Ni1": -0.86, "C2": -0.3, "N5": -1.37, "C6": 1.01, "C7": 0.01, "N11": -1.14, "C12": 0.35, "C16": 0.32, "N20": -1.27, "C21": -0.02, "C22": 0.02, "N26": -1.47, "C27": 0.29}, "work_function_eV": {"clean": 4.24, "with_it": 3.45}, "d_band_centre_of_the_bonded_atoms_when_clean_eV": -1.97, "largest_move_of_a_slab_atom_Å": 0.23, "poses_and_their_eV_above_it_on_the_structures_mesh": [["Ni to 4 Al and 1 Ni; C to 1 Al (×2); N to 1 Al (×2); N to 2 Al", 0.0], ["Ni to 4 Al; C to 1 Al (×2); N to 1 Al (×3); N to 2 Al", 0.14], ["Ni to 4 Al and 1 Ni; C to 1 Al; N to 2 Al; N to 1 Al (×2)", 0.54]], "structure_Å": "Ni1 0.00 0.00 1.29; C2 1.32 -3.93 1.99; H3 0.79 -4.87 2.29; H4 2.11 -3.75 2.74; N5 0.40 -2.79 1.90; C6 -0.12 -2.20 3.00; C7 -0.24 -2.94 4.30; H8 -1.26 -2.87 4.69; H9 0.43 -2.51 5.07; H10 0.02 -4.00 4.17; N11 -0.52 -0.94 2.89; C12 -1.23 -0.29 3.98; H13 -1.50 0.72 3.67; H14 -0.61 -0.22 4.89; H15 -2.16 -0.82 4.25; C16 2.66 -0.39 2.81; H17 2.31 -1.42 2.66; H18 2.36 -0.07 3.83; H19 3.76 -0.41 2.76; N20 2.08 0.46 1.77; C21 2.63 1.87 1.72; C22 3.37 2.30 2.98; H23 3.69 3.35 2.87; H24 2.77 2.22 3.91; H25 4.29 1.71 3.12; N26 1.48 2.82 1.43; C27 0.77 3.29 2.63; H28 0.44 2.44 3.25; H29 -0.13 3.85 2.32; H30 1.39 3.97 3.25; Ni(s) 0.04 -0.08 -1.36; Al(s) 0.16 2.01 0.03; Al(s) 2.08 -0.16 -0.05; Al(s) -1.99 -0.10 0.06; Al(s) 0.02 -2.17 0.12; Al(s) 2.05 -4.22 0.11; Al(s) 3.95 1.92 0.04; Al(s) 2.00 3.99 -0.04"}, "doubts": ["Some of these results are doubtful; see the notes after them."], "notes_on_the_results": {"doubts": ["In DFT 1 of its 4 starts didn't stay whole, and the lowest of those became Ni(CH3NC(CH3)NCH2)* + Me-amd*, so this minimum may be a high and short-lived one, whose energy is no guide to how strongly the face binds it."]}, "run_times": ["a search for a fragment's poses with the learned potential PET-MAD (156 atoms): 2,121 s on 16 vCPUs (Intel Xeon).", "relaxations with a learned potential, and not DFT (156 atoms): 39 s on one shared H100.", "rev-vdW-DF2 relaxation of a slab, 5 runs (126 to 156 atoms): 69 to 662 s each on 16 vCPUs (AMD EPYC, Intel Xeon).", "rev-vdW-DF2 single point on a slab, with a search for lower electronic states, 2 runs (126 atoms): 41 to 721 s each on 16 vCPUs (AMD EPYC).", "r²SCAN+rVV10 single point on a slab, with a search for lower electronic states, 2 runs (126 to 156 atoms): 285 to 311 s each on 16 vCPUs (AMD EPYC, Intel Xeon).", "optB88-vdW single point on a slab, with a search for lower electronic states, 2 runs (126 to 156 atoms): 241 to 259 s each on 16 vCPUs (Intel Xeon).", "RPBE single point on a slab, with a search for lower electronic states, 2 runs (126 to 156 atoms): 103 to 196 s each on 16 vCPUs (AMD EPYC, Intel Xeon).", "a run of the DFT code that needed more memory (156 atoms): 812 s on 16 vCPUs (AMD EPYC).", "rev-vdW-DF2 single point on a slab, with a search for lower electronic states (156 atoms): 359 s on 32 vCPUs (AMD EPYC).", "rev-vdW-DF2 force constants of an adsorbate by finite differences in the DFT code, 5 runs (156 atoms): 807 to 3,419 s each on 16 vCPUs (AMD EPYC, Intel Xeon)."]}